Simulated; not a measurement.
{"formula": "Rb2Sc2USe6", "space_group": "C2/m", "property": "band gap", "method": {"name": "HSE06, without phonons or spin–orbit coupling", "program": "dft", "known_error": "We have no test on such magnets, and in our tests on four magnetic dioxides of actinides HSE06 missed the measured gap by 0.3 eV on average."}, "notes": ["Whether the gap is direct is judged in the zone of the magnetic cell, which is twice as large as the crystal's primitive cell and folds its bands.", "HSE06 with spin–orbit coupling isn't set up here for magnets.", "Spin–orbit coupling, which is left out, splits a partly filled f shell, and may change this gap markedly.", "The remaining notes are on the crystal's structure and ground state.", "A partly filled 5f shell has several states in r²SCAN, and a calculation can end in one that is up to 0.1 eV per atom above the lowest, with another gap and another ranking of the magnetic orders.", "The ground state's moments on uranium are the spins alone, without the orbital moments that spin–orbit coupling brings. The real moments on uranium, and their order, may be quite different, or they may vanish.", "r²SCAN puts the filled 5f levels of uranium too high and the empty ones too low, so the real gap may be much wider than r²SCAN's.", "r²SCAN+rVV10 can choose the wrong magnetic order, or give one to a crystal that really has none."], "caution": "The crystal's structure or ground state is in some doubt; see the notes after the results.", "values": {"band_gap_eV": 2.36, "gap_type": "indirect", "least_direct_gap_eV": 2.42, "band_gap_with_spin_orbit_eV": null}, "structure": {"cell": {"a": 6.948, "b": 12.003, "c": 8.346, "beta": 105.7}, "sites": [["Rb", "4g", 0, 0.1652, 0], ["Sc", "4h", 0, 0.3342, 0.5], ["U", "2c", 0, 0, 0.5], ["Se", "4i", 0.2851, 0, 0.3105], ["Se", "8j", 0.2344, 0.1713, 0.6883]], "relaxed_in": "r²SCAN+rVV10", "starting_structure": "a calculated one from the Alexandria database"}, "ground_state": {"method": "r²SCAN+rVV10", "program": "dft", "energy_above_hull_meV_per_atom": 0, "band_gap_eV": 0.85, "magnetic_order": "antiferromagnetic", "kind_of_order_is_decided_in_this_method": false}, "notes_on_the_results": {"notes": ["The remaining notes are on the crystal's structure and ground state.", "The magnetic order is undecided, since the orders that were compared may have ended in different structures or states."]}, "run_times": {"this_property": ["HSE06 single point with band energies, 2 runs (22 atoms, 12 k-points, bands at 8 k-points, spin-polarised): 16 to 68 min each on 32 vCPUs.", "PBEsol+U single point, 2 runs (22 atoms, 6 k-points, spin-polarised): 19 s to 2.4 min each on 4 vCPUs.", "PBEsol+U search for the lowest filling of the orbitals (22 atoms, 6 k-points, spin-polarised, light settings): 10 min on 4 vCPUs (Intel Xeon).", "Together these used 46 vCPU-hours."]}}